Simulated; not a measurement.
{"formula": "SrMgCuGe2", "space_group": "I-4m2", "property": "plasma frequency and Fermi velocity", "method": {"name": "r²SCAN", "program": "The DFT code and BoltzTraP2 26.3.1", "known_error": "In our tests on 28 metals, its plasma frequencies missed the measured ones by 13% in the median and were mostly too high, most of all in the magnets Fe and FeSn, at 1.7 and 2.6 times the measured."}, "notes": ["BoltzTraP2 interpolated the bands from 180 irreducible k-points. The sums over the Fermi surface are at 300 K, without spin–orbit coupling. The plasma frequency is Drude's, unscreened. All electrons are taken to have one mean free path λ, which isn't calculated. Correlations that make electrons heavier are left out."], "values": {"plasma_frequency_eV": 4.31, "rms_fermi_velocity_1e5_m_per_s": 7.97, "resistivity_times_mean_free_path_1e-16_ohm_m2": 21.5, "lowest_plasma_frequency_eV": 3.82, "highest_plasma_frequency_eV": 4.54, "resistivity_times_mean_free_path_along_best_axis_1e-16_ohm_m2": 20.0, "resistivity_times_mean_free_path_along_worst_axis_1e-16_ohm_m2": 25.2}, "structure": {"cell": {"a": 4.323, "c": 11.019}, "sites": [["Sr", "2a", 0, 0, 0], ["Mg", "2c", 0, 0.5, 0.25], ["Cu", "2d", 0, 0.5, 0.75], ["Ge", "4e", 0, 0, 0.3854]], "relaxed_in": "r²SCAN", "starting_structure": "a calculated one from the Open Quantum Materials Database"}, "ground_state": {"method": "r²SCAN", "program": "dft", "energy_above_hull_meV_per_atom": 34, "magnetic_order": "none"}, "notes_on_the_results": {"notes": ["The plasma frequency is 4.54 eV in the ab plane and 3.82 along c, with a root mean square of 4.31. On their own k-mesh, these sums have 0.23 states per eV and atom at the Fermi level.", "The resistivity times λ is 20.0 × 10⁻¹⁶ Ω m² in the ab plane and 25.2 along c, with a harmonic mean of 21.5."]}, "run_times": {"this_property": ["r²SCAN single point with band energies, 3 runs (5 atoms, 512 k-points): from 14 s (bands at 89 k-points) to 36 s (bands at 320 k-points) on 4 vCPUs (AMD EPYC), summing to 68 s.", "BoltzTraP2, band interpolation and Boltzmann transport, 2 runs (5 atoms, 2 bands): 6 s (89 irreducible k-points) and 6 s (180 irreducible k-points) on 4 vCPUs (AMD EPYC).", "Together these used 5.3 vCPU-minutes."]}}